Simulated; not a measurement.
{"formula": "MoNi2Ir", "space_group": "I-4m2", "property": "plasma frequency and Fermi velocity", "method": {"name": "r²SCAN", "program": "The DFT code and BoltzTraP2 26.3.1", "known_error": "In our tests on 28 metals, its plasma frequencies missed the measured ones by 13% in the median and were mostly too high, most of all in the magnets Fe and FeSn, at 1.7 and 2.6 times the measured."}, "notes": ["BoltzTraP2 interpolated the bands from 330 irreducible k-points. The sums over the Fermi surface are at 300 K, without spin–orbit coupling. The plasma frequency is Drude's, unscreened. All electrons are taken to have one mean free path λ, which isn't calculated. Correlations that make electrons heavier are left out."], "caution": "The crystal's structure or ground state is in some doubt; see the notes after the results.", "structure": {"cell": {"a": 3.675, "c": 7.486}, "sites": [["Mo", "2a", 0, 0, 0], ["Ni", "2b", 0, 0, 0.5], ["Ni", "2c", 0, 0.5, 0.25], ["Ir", "2d", 0, 0.5, 0.75]], "relaxed_in": "r²SCAN", "starting_structure": "a calculated one from the Alexandria database"}, "values": {"plasma_frequency_eV": 4.83, "rms_fermi_velocity_1e5_m_per_s": 3.8, "resistivity_times_mean_free_path_1e-16_ohm_m2": 8.6, "lowest_plasma_frequency_eV": 4.57, "highest_plasma_frequency_eV": 4.95, "resistivity_times_mean_free_path_along_best_axis_1e-16_ohm_m2": 8.47, "resistivity_times_mean_free_path_along_worst_axis_1e-16_ohm_m2": 8.88}, "ground_state": {"method": "r²SCAN", "program": "dft", "energy_above_hull_meV_per_atom": 15, "magnetic_order": "none"}, "notes_on_the_results": {"notes": ["The plasma frequency is 4.95 eV in the ab plane and 4.57 along c, with a root mean square of 4.83. On their own k-mesh, these sums have 0.78 states per eV and atom at the Fermi level.", "The resistivity times λ is 8.47 × 10⁻¹⁶ Ω m² in the ab plane and 8.88 along c, with a harmonic mean of 8.60.", "The remaining notes are on the crystal's structure and ground state.", "The crystal lies 15 meV per atom above another structure of this formula, one from Alexandria in space group Pnma."]}, "run_times": {"this_property": ["r²SCAN single point with band energies, 3 runs (4 atoms, 864 k-points): from 11 s (bands at 320 k-points) to 26 s (bands at 330 k-points) on 4 vCPUs, summing to 55 s.", "BoltzTraP2, band interpolation and Boltzmann transport, 2 runs (4 atoms, 4 bands): 5 s (153 irreducible k-points) and 5 s (330 irreducible k-points) on 4 vCPUs (Intel Xeon).", "Together these used 4.3 vCPU-minutes."]}}